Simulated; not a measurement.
{"formula": "Gd4Si2O7S3", "space_group": "I4_1/amd", "property": "orbital make-up of the electronic states", "method": {"name": "r²SCAN, with Löwdin's projections of the states", "program": "our DFT code", "known_error": "In our tests on 61 crystals, our DFT code and VASP agreed within 0.05 eV on a centre and 1 point on a share nine times in ten, but another choice of orbitals often changes a share by 10 to 60% of itself, and typically moves a centre by 0.1 eV, or by 0.3 for an early metal's d and 0.7 for a metal's p."}, "notes": ["Our DFT code projects the states on free atoms' orbitals, made orthogonal by Löwdin's method, and our own script averages over energy, so counts and shares are approximate.", "A shell's centre is the mean energy of the middle 80% of its filled states, over all its element's atoms, and its marks are the means around their 10% and 90% points. Its count includes its share of the bonds, so a formally empty shell has one too.", "What a shell has below the lowest energy that is counted, as in the 2s bands of N, O and F, is left out, so its count can be short.", "r²SCAN puts Gd's filled 4f states about 3 eV too high, and its empty ones too low.", "Energies are from the valence-band top, and states are counted down to −12 eV. A shell may have gaps between its marks, so its centre is a mean and needn't be a level. Weight in a distant band can pull a mark far out, and the centre too.", "The shares of the highest filled and the lowest empty state are means over any states that are degenerate with them. Those within 0.3 eV can differ, since a flatter band nearby can outweigh that state.", "The rest of the states lies in shells that aren't named, such as most elements' outer s, or in no orbital, as between the atoms. Most metals' empty p shells aren't projected on, so their neighbours' counts and shares take in part of that weight.", "The d shell of Gd is wide enough to take in part of the neighbours' states, so its weight in the filled states can be too high.", "These states are calculated without spin–orbit coupling, which would split Gd 4f.", "The remaining notes are on the crystal's structure and ground state.", "The gap in r²SCAN is typically 20 to 30% too narrow, by our tests.", "r²SCAN can choose the wrong magnetic order, or give one to a crystal that really has none."], "caution": "The crystal's structure or ground state is in some doubt; see the notes after the results.", "values": {"filled_shells": {"Gd 5d": {"electrons_per_atom": 1.4, "centre_eV": -3.9, "lower_mark_eV": -9.6, "upper_mark_eV": -1.2}, "Gd 4f": {"electrons_per_atom": 7.1, "centre_eV": -4.29, "lower_mark_eV": -4.6, "upper_mark_eV": -3.8}, "Si 3p": {"electrons_per_atom": 0.9, "centre_eV": -6.19, "lower_mark_eV": -8.1, "upper_mark_eV": -4.3}, "O 2p": {"electrons_per_atom": 5.0, "centre_eV": -4.56, "lower_mark_eV": -7.1, "upper_mark_eV": -2.7}, "S 3p": {"electrons_per_atom": 4.8, "centre_eV": -1.61, "lower_mark_eV": -3.3, "upper_mark_eV": -0.5}}, "shares_within_0.3_eV_of_the_valence_band_top_percent": {"S 3p": 79, "O 2p": 12, "Gd 5d": 5, "Gd 4f": 1, "Si 3p": 1, "the rest": 2}, "shares_within_0.3_eV_of_the_conduction_band_bottom_percent": {"Gd 4f": 97, "Gd 5d": 1, "the rest": 1}, "shares_of_the_highest_filled_state_percent": {"S 3p": 89, "O 2p": 5, "Gd 5d": 3, "Gd 4f": 1, "the rest": 1}, "shares_of_the_lowest_empty_state_percent": {"Gd 4f": 83, "Gd 5d": 14, "the rest": 3}}, "structure": {"origin_choice": 2, "cell": {"a": 11.775, "c": 13.828}, "sites": [["Gd", "16g", 0.1717, 0.4217, 0.875], ["Gd", "16h", 0, 0.0135, 0.342], ["Si", "16h", 0, 0.1252, 0.0969], ["O", "8e", 0, 0.25, 0.1476], ["O", "16h", 0, 0.0198, 0.1744], ["O", "32i", 0.121, 0.1092, 0.0423], ["S", "4a", 0, 0.75, 0.125], ["S", "4b", 0, 0.25, 0.375], ["S", "16f", 0.3527, 0, 0]], "relaxed_in": "r²SCAN", "starting_structure": "a measured one from the Crystallography Open Database"}, "ground_state": {"method": "r²SCAN", "program": "our DFT code", "energy_above_hull_meV_per_atom": 0, "magnetic_order": "ferrimagnetic", "kind_of_order_is_decided_in_this_method": false}, "notes_on_the_results": {"notes": ["The remaining notes are on the crystal's structure and ground state.", "The magnetic order is undecided, since the lowest states are too close to rank with confidence. Its opposed Gd moments are equal, as in an antiferromagnet, and it counts as ferrimagnetic only because no symmetry relates their sites."]}, "run_times": {"this_property": ["Our DFT code, r²SCAN single point with density of states (64 atoms, 3×3×3 k-mesh, 7×7×7 k-mesh for the density of states, spin-polarised): 11 min on 16 vCPUs (AMD EPYC)."]}}